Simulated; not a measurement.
{"formula": "K3MnCrO8", "space_group": "R3m", "property": "band gap", "method": {"name": "HSE06, without phonons or spin–orbit coupling, but for the values that name the coupling", "program": "dft", "known_error": "We have no test on chromates, and in our tests on 35 oxides of other early transition metals with wide gaps, HSE06 lay 1.0 eV above the measured edge of absorption on average."}, "notes": ["The chromate ion also absorbs light below this gap, by an excitation within the ion, so the gap is no edge of absorption.", "Coordinates of k are in the reciprocal axes of the conventional cell."], "values": {"band_gap_eV": 2.05, "gap_type": "indirect", "valence_top_at": "Γ", "conduction_bottom_at": "zone-boundary point k = (0.5, 0, 0.5)", "least_direct_gap_eV": 2.1, "least_direct_gap_at": "zone-boundary point k = (0, 0, 1.5)", "band_gap_with_spin_orbit_eV": 2.05}, "structure": {"cell": {"a": 5.755, "c": 21.16}, "sites": [["K", "3a", 0, 0, 0], ["K", "3a", 0, 0, 0.1935], ["K", "3a", 0, 0, 0.4054], ["Mn", "3a", 0, 0, 0.6066], ["Cr", "3a", 0, 0, 0.7921], ["O", "3a", 0, 0, 0.5316], ["O", "3a", 0, 0, 0.8696], ["O", "9b", 0.1547, 0.8453, 0.7653], ["O", "9b", 0.1821, 0.8179, 0.2984]], "relaxed_in": "r²SCAN", "starting_structure": "a calculated one from the Materials Project"}, "ground_state": {"method": "r²SCAN", "program": "dft", "energy_above_hull_meV_per_atom": 8, "band_gap_eV": 1.07, "magnetic_order": "none"}, "notes_on_the_results": {"notes": ["Spin–orbit coupling doesn't change the gap in r²SCAN on this structure, and so is taken not to change HSE06's."]}, "run_times": {"this_property": ["HSE06 single point with band energies (13 atoms, 108 k-points, bands at 3 k-points): 29 s on 16 vCPUs (AMD EPYC).", "r²SCAN+SOC single point with band energies (13 atoms, 4×4×4 k-mesh, with a search for the band edges over many further k-points): 23 s on 16 vCPUs (AMD EPYC).", "Together these used 14 vCPU-minutes.", "Of these, the runs added for a study of the band edges with spin–orbit coupling (methods run: r²SCAN+SOC) used 6.1 vCPU-minutes.", "A calculation may also rest on runs that weren't added for it."]}}